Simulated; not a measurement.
{"formula": "TaW4Mo", "space_group": "P2_1/m", "property": "optical response and colour of a metal", "method": {"name": "r²SCAN", "program": "dft", "known_error": "In our tests on 21 metals, its reflectance near 633 nm missed the measured one by 4 percentage points in the median, but by 19 to 28 in copper, TiN and AuAl₂, and in an earlier test by 38 in VN."}, "notes": ["The spectrum is that of independent particles, without local fields or spin–orbit coupling. The free electrons' damping isn't calculated, but taken as 0.1 eV. The transitions between bands are smeared by 0.1 eV, and their lifetimes, which would smooth peaks and dips, are left out.", "A reflectance is a flat surface's at normal incidence, and the colour is that of its mirror reflection in daylight. They and ε are means over polarisations. The film is free-standing and has that mean ε, and the sunlight is AM1.5G. The sphere is far smaller than the wavelength, and a value for a range is a mean over photon energy.", "The lowest plasmon is taken as the first energy at which ε₁ rises through zero with an ε₂ under 2, or under 5 if that zero is sharp. The strongest peak of energy loss can lie far higher. Over 8 eV ε₁ often grazes zero, so the plasmon can be many eV wide, and another zero could have counted. Its energy hasn't been tested against measurement."], "values": {"unscreened_plasma_energy_of_free_electrons_eV": 6.6, "least_unscreened_plasma_energy_over_polarisations_eV": 6.34, "polarisation_of_plasmon_and_onset": "none, as they are those of the mean ε", "lowest_plasmon_eV": 15.54, "interband_onset_eV": null, "reflectance_percent": {"450 nm": 53, "550 nm": 53, "633 nm": 58, "650 nm": 59}, "permittivity_at_633_nm": {"ε1": -2.5, "ε2": 23}, "interband_ε2": {"0.5 eV": 43, "0.75 eV": 22, "1 eV": 33, "1.25 eV": 33, "1.5 eV": 31, "2 eV": 22, "3 eV": 21, "5 eV": 21}, "plasmonic_quality_−ε1/ε2_at_633_nm": 0.11, "colour_CIELAB": {"L*": 78, "a*": 2, "b*": 1, "C*": 3}, "sunlight_absorbed_by_an_opaque_piece_percent": 37, "daylight_through_a_10_nm_film_percent": 20, "width_of_hyperbolic_range_eV": 0.0, "absorption_of_a_small_sphere_in_water_um2_per_um3": {"400 to 700 nm": 11, "700 to 1350 nm": 4.3}, "mean_interband_ε2_from_800_to_2500_nm": 30}, "structure": {"cell": {"a": 5.51, "b": 4.506, "c": 7.804, "beta": 90}, "sites": [["Ta", "2e", 0.1675, 0.25, 0.0826], ["W", "2e", 0.3354, 0.25, 0.4194], ["W", "2e", 0.4995, 0.25, 0.7493], ["W", "2e", 0.8341, 0.25, 0.4165], ["W", "2e", 0.9981, 0.25, 0.7439], ["Mo", "2e", 0.6668, 0.25, 0.086]], "relaxed_in": "r²SCAN", "starting_structure": "a calculated one from the Alexandria database"}, "ground_state": {"method": "r²SCAN", "program": "dft", "energy_above_hull_meV_per_atom": 2, "magnetic_order": "none"}, "notes_on_the_results": {"notes": ["The free electrons' plasma energy is 6.60 eV (6.7 nearly perpendicular to the ab plane, 6.7 along b and 6.3 at 4° from a). The mean ε₁ first rises through zero at 2.07 eV, but with an ε₂ of 21 that is too damped to count as a plasmon. The lowest zero that is sharp, or has little loss, is the plasmon at 15.54 eV.", "Up to 8 eV, the mean ε₂ of the transitions between bands has local peaks of 34 at 1.2 eV and 24 at 5.3 eV. It is already over 1 at 0.3 eV, the lowest energy that is looked at, so no onset is given. A clear window, in which it stays under 1 just above the plasmon, is looked for only where the plasmon lies under 5 eV.", "The absorption of a small sphere of it in water has no strong, clear peak between 0.5 and 5 eV, but rises to 23 μm² per μm³ by 5 eV. The sphere's plasmon needs ε₁ near −3.5 and a small ε₂.", "From 5.13 eV to 5.21 eV, ε₁ is negative for one polarisation and positive for another. But to count as hyperbolic it has to be larger in size than ε₂ in both, and no such range is 0.05 eV wide. Within that stretch it comes nearest at 5.17 eV, where ε is −0.83 + 23i at 6° from c and 1.0 + 24i nearly perpendicular to the bc plane."]}, "run_times": {"this_property": ["r²SCAN single point with independent-particle optics (12 atoms, 288 k-points, 72-point k-mesh for the optics, 205 bands, k·p interpolation between the k-points): 65 s on 16 vCPUs (AMD EPYC)."]}}